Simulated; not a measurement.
{"formula": "Ta3WMo8", "space_group": "P1", "property": "electric field gradients and quadrupole couplings", "method": {"name": "r²SCAN", "program": "dft", "known_error": "In our tests on 74 crystals, 83 quadrupole couplings of various elements lay typically 10% from the measured ones, and within 25% four times in five, though small ones can be far off."}, "notes": ["Spin–orbit coupling is left out, which can move the gradients at and beside Ta and W. In our tests it moved some heavy elements' by next to nothing, and Bi's in Bi₂Se₃ by over half."], "caution": "Some of these results are doubtful; see the notes after them.", "structure": {"cell": {"a": 5.294, "b": 6.377, "c": 6.932, "alpha": 103.02, "beta": 110.25, "gamma": 107.85}, "sites": [["Ta", "1a", 0, 0, 0], ["Ta", "1a", 0.0035, 0.6587, 0.6623], ["Ta", "1a", 0.4957, 0.7483, 0.4986], ["W", "1a", 0.4985, 0.087, 0.8354], ["Mo", "1a", 0.0015, 0.1664, 0.6653], ["Mo", "1a", 0.4956, 0.2451, 0.4956], ["Mo", "1a", 0.5003, 0.5775, 0.8326], ["Mo", "1a", 0.5026, 0.4155, 0.1654], ["Mo", "1a", 0.5028, 0.915, 0.1633], ["Mo", "1a", 0.9965, 0.3281, 0.3297], ["Mo", "1a", 0.9966, 0.8315, 0.3318], ["Mo", "1a", 0.9996, 0.4971, 0.001]], "relaxed_in": "r²SCAN", "starting_structure": "a calculated one from the Alexandria database"}, "values": {"sites": null}, "ground_state": {"method": "r²SCAN", "program": "dft", "energy_above_hull_meV_per_atom": 31, "magnetic_order": "none"}, "notes_on_the_results": {"notes": ["The gradients are for atoms at rest. Vzz is the tensor's principal value of largest size, in 10²¹ V/m², and η its asymmetry. C_Q is the size of eQVzz/h, for ⁹⁵Mo, which has spin 5/2 and Q = −22 mb (Stone, IAEA, INDC(NDS)-0833, 2021). A site's number counts its element's sites in the structure's order. None is given as a value, since a gradient at Mo didn't settle.", "At Mo1, Vzz = −1.92 at 68° to its shortest bond (to Mo) and η = 0.37, so ⁹⁵Mo has C_Q = 1.02 MHz and its highest NQR line at 0.299 MHz. A coarser mesh of k-points changes it by 6%.", "At Mo2, Vzz = −1.37 at 59° to its shortest bond (to Mo) and η = 0.91, so ⁹⁵Mo has C_Q = 0.727 MHz and its highest NQR line at 0.195 MHz. A coarser mesh of k-points changes it by 10%.", "The gradient at Mo3 didn't settle, since its Vzz of about +0.44 changes by 0.14 on a coarser mesh of k-points.", "At Mo4, Vzz = −1.20 at 33° to its shortest bond (to W) and η = 0.61, so ⁹⁵Mo has C_Q = 0.640 MHz and its highest NQR line at 0.181 MHz. A coarser mesh of k-points changes it by 10%.", "At Mo5, Vzz = −0.81 at 84° to its shortest bond (to Mo) and η = 0.84, so ⁹⁵Mo has C_Q = 0.433 MHz and its highest NQR line at 0.118 MHz. A coarser mesh of k-points changes it by 18%.", "The gradient at Mo6 didn't settle, since its Vzz of about −0.37 changes by 0.12 on a coarser mesh of k-points.", "At Mo7, Vzz = −0.71 at 38° to its shortest bond (to Mo) and η = 0.73, so ⁹⁵Mo has C_Q = 0.377 MHz and its highest NQR line at 0.104 MHz. A coarser mesh of k-points changes it by 20%.", "At Mo8, Vzz = −1.55 at 33° to its shortest bond (to W) and η = 0.57, so ⁹⁵Mo has C_Q = 0.826 MHz and its highest NQR line at 0.235 MHz. A coarser mesh of k-points changes it by 9%.", "By Löwdin's projections, Mo1's d orbitals hold 5.27 electrons, and dxy + dx²−y² − (dxz + dyz)/2 − dz² is +0.01, with z along the axis of Vzz; Mo2's d orbitals hold 5.24 electrons, and dxy + dx²−y² − (dxz + dyz)/2 − dz² is 0.00, with z along the axis of Vzz; Mo8's d orbitals hold 5.24 electrons, and dxy + dx²−y² − (dxz + dyz)/2 − dz² is 0.00, with z along the axis of Vzz. These counts move charge from anions to cations, so they compare only between sites with like neighbours, and to about 0.03 electron. A positive imbalance makes Vzz more positive, but uneven p orbitals, which aren't counted, often outweigh it.", "Vzz at other sites: Ta1 −2.92 (with η = 0.82, so of unsure sign), Ta2 −3.26, Ta3 +3.28 (with η = 0.85, so of unsure sign), W −1.21.", "At another element's site that isn't called unsure, a coarser mesh of k-points may change the gradient by up to a quarter, or by 0.04 × 10²¹ V/m² where it is small.", "The remaining notes are on the crystal's structure and ground state.", "Another structure of this formula, one built by analogy with a form of Ta₃VMo₈, in space group Immm, lies 31 meV per atom below the crystal."]}, "run_times": {"this_property": ["r²SCAN single point with electric field gradients, 2 runs (12 atoms): 27 s (490 k-points) and 1.8 min (972 k-points) on 16 vCPUs.", "r²SCAN single point (12 atoms, 490 k-points): 1.7 min on 16 vCPUs (Intel Xeon).", "Together these used 64 vCPU-minutes."]}}